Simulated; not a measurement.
{"formula": "ZrIrGa4", "space_group": "Cmcm", "property": "Bader charges", "method": {"name": "r²SCAN, with Bader's analysis of the density", "program": "our DFT code", "known_error": "In our tests on over 100 crystals, our DFT code's and VASP's mean charges of an element differed by 0.01 e in the median, and by about 0.3 e at most, in perchlorates, where our DFT code's match a calculation with all the electrons."}, "notes": ["Sites are numbered by element in the order of the structure's list, and are given only where an element's atoms differ by 0.05 e or more.", "A Bader charge is not an oxidation state: in a salt it's usually smaller, and in an alloy it also counts how the atoms share the space.", "Our own script averages the atoms' charges, and gives any maximum of the density on a bond between two like atoms of a non-metal or metalloid to those atoms.", "Electrons between the atoms, as in an electride, count as an atom's unless the density has a maximum there.", "The values leave out spin–orbit coupling."], "values": {"mean_charges_e": {"Zr": 1.56, "Ir": -1.61, "Ga": 0.01}, "charges_of_unlike_sites_e": {"Ga1": -0.3, "Ga2": -0.09, "Ga3": 0.22}, "mean_basin_volumes_Å3": {"Zr": 15.6, "Ir": 21.8, "Ga": 16.0}}, "structure": {"cell": {"a": 4.109, "b": 14.941, "c": 6.601}, "sites": [["Zr", "4c", 0, 0.3735, 0.25], ["Ir", "4c", 0, 0.7195, 0.25], ["Ga", "4a", 0, 0, 0], ["Ga", "4c", 0, 0.5563, 0.25], ["Ga", "8f", 0, 0.1771, 0.0455]], "relaxed_in": "r²SCAN", "starting_structure": "a calculated one from the Alexandria database"}, "ground_state": {"method": "r²SCAN", "program": "our DFT code", "energy_above_hull_meV_per_atom": 107, "magnetic_order": "none"}, "run_times": {"this_property": ["Our DFT code, r²SCAN single point with Bader charges (12 atoms, 480 k-points): 18 s on 16 vCPUs (AMD EPYC)."]}}